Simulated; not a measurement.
{"formula": "Ti4InC2", "space_group": "R-3m", "property": "electric field gradients and quadrupole couplings", "method": {"name": "r²SCAN", "program": "dft", "known_error": "In our tests on 74 crystals, 83 quadrupole couplings of various elements lay typically 10% from the measured ones, and within 25% four times in five, though small ones can be far off."}, "notes": ["The gradients are for atoms at rest. Vzz is the tensor's principal value of largest size. A coupling is the size of eQVzz/h, for the isotope's tabulated quadrupole moment Q (Stone, IAEA, INDC(NDS)-0833, 2021). A site's number counts its element's sites in the structure's order.", "Spin–orbit coupling is left out, which can move the gradients at and beside In. In our tests it moved some heavy elements' by next to nothing, and Bi's in Bi₂Se₃ by over half."], "caution": "Some of these results are doubtful; see the notes after them.", "values": {"sites": {"Ti1": {"Vzz_1e21_V_per_m2": 0.81, "asymmetry": 0.0, "isotope": "49Ti", "quadrupole_coupling_size_MHz": 4.82, "highest_NQR_line_MHz": 1.03}, "Ti2": {"Vzz_1e21_V_per_m2": 3.11, "asymmetry": 0.0, "isotope": "49Ti", "quadrupole_coupling_size_MHz": 18.6, "highest_NQR_line_MHz": 3.98}, "In": {"Vzz_1e21_V_per_m2": -24.7, "asymmetry": 0.0, "Vzz_axis": "along c", "isotope": "115In", "quadrupole_coupling_size_MHz": 460, "highest_NQR_line_MHz": 76.7}, "C": {"Vzz_1e21_V_per_m2": 0.19, "asymmetry": 0.0}}}, "structure": {"cell": {"a": 3.099, "c": 35.941}, "sites": [["Ti", "6c", 0, 0, 0.1313], ["Ti", "6c", 0, 0, 0.2653], ["In", "3a", 0, 0, 0], ["C", "6c", 0, 0, 0.4319]], "relaxed_in": "r²SCAN", "starting_structure": "a calculated one from the Alexandria database"}, "ground_state": {"method": "r²SCAN", "program": "dft", "energy_above_hull_meV_per_atom": 43, "magnetic_order": "none"}, "notes_on_the_results": {"notes": ["By Löwdin's projections, In's p orbital along the axis of Vzz holds 1.10 electrons, and the two across it 0.67 each on average. These counts move charge from anions to cations, so they compare only between sites with like neighbours, and to about 0.03 electron. In our tests such counts followed large changes of a gradient, but not always those of about 10%.", "At Ti1, Ti2 and C, a coarser mesh of k-points may change the gradient by up to a quarter, or by 0.04 × 10²¹ V/m² where it is small."]}, "run_times": {"this_property": ["r²SCAN single point with electric field gradients (7 atoms, 5,292 k-points): 15 s on 16 vCPUs (AMD EPYC).", "r²SCAN single point with electric field gradients (7 atoms, 1,936 k-points): 23 s on 4 vCPUs (AMD EPYC).", "r²SCAN single point (7 atoms, 1,024 k-points): 17 s on 4 vCPUs (AMD EPYC).", "Together these used 6.7 vCPU-minutes."]}}